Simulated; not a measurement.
{"formula": "PtSb2", "space_group": "Pa-3", "property": "relaxed structure and ground state", "method": {"name": "PBE+D3", "program": "dft", "in_general": "The crystal is relaxed with density functional theory in a plane-wave PAW code, using PBE+D3, with spin. That is PBE, a GGA functional, with the D3(BJ) correction for dispersion forces. DFT starts from a learned potential's guess (PET-MAD or PET-OMat) where that lies near the starting structure, and from the starting structure too where the guess goes far. A few collinear magnetic orders are tried wherever a moment survives, and the relaxation keeps the starting symmetry unless such an order lowers it. All this is at 0 K, for perfectly ordered crystals, without zero-point energy, spin–orbit coupling or a Hubbard U."}, "values": {"volume_Å3_per_atom": 22.61, "density_g_per_cm3": 10.74, "formation_energy_eV_per_atom": -0.487, "band_gap_eV": 0.0, "magnetic_order": "none"}, "structure": {"cell": {"a": 6.473}, "sites": [["Pt", "4a", 0, 0, 0], ["Sb", "8c", 0.3746, 0.3746, 0.3746]], "relaxed_in": "PBE+D3", "starting_structure": "a measured one from the Crystallography Open Database", "before_relaxation": {"space_group": "Pa-3", "cell": {"a": 6.442}, "sites": [["Pt", "4a", 0, 0, 0], ["Sb", "8c", 0.3753, 0.3753, 0.3753]]}}, "measured": ["Measured at an unlisted temperature: a = 6.442 Å (Zeitschrift für anorganische und allgemeine Chemie, 1994; COD 9012348). The relaxed volume is 1.4% larger. In the measured cell, the relaxed fractional coordinates put every atom within 0.01 Å of its measured place."], "notes_on_the_results": {"notes": ["Relaxed PtSb₂: space group Pa-3, 12 atoms in the primitive cell, 22.61 Å³ per atom, 10.74 g/cm³", "Neighbours: Pt has 6 Sb at 2.68 Å [octahedron, angles 85 to 95°]. Sb has 3 Pt at 2.68 Å and 1 Sb at 2.81 Å.", "Formation energy: −0.487 eV per atom, from fcc Pt (space group Fm-3m) and rhombohedral Sb (space group R-3m).", "Magnetism: no moments. No lower state came from starting with parallel spins.", "Band gap (PBE+D3): none, as the valence and conduction bands overlap, by at least 0.16 eV. The density of states at the Fermi level, averaged over about 0.1 eV, is 0.10 per eV per atom."]}, "run_times": {"this_calculation": ["PBE+D3 single point, 5 runs (12 atoms): from 8 s (128 k-points, light settings) to 41 s (128 k-points, spin-polarised, light settings) on 4 vCPUs (Intel Xeon), summing to 1.8 min.", "PBE+D3 relaxation (12 atoms, 128 k-points, 6 steps): 96 s on 4 vCPUs (Intel Xeon).", "PBE+D3 single point with band energies, 3 runs (12 atoms, 250 k-points): from 7 s (bands at 7 k-points) to 49 s (bands at 58 k-points) on 4 vCPUs, summing to 65 s.", "PBE+D3 single point with band energies (12 atoms, 250 k-points, bands at 164 k-points): 33 s on 16 vCPUs (Intel Xeon).", "s-dftd3, D3 dispersion energies at several volumes (12 atoms): 1 s on 4 vCPUs (AMD EPYC).", "Together these used 27 vCPU-minutes."]}}